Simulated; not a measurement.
{"formula": "Zr2Ni3Pt3", "space_group": "Pmmm", "property": "electric field gradients and quadrupole couplings", "method": {"name": "r²SCAN", "program": "our DFT code", "known_error": "These runs use's own PAW data, which differ from the ground state's."}, "notes": ["The gradients are for atoms at rest. Vzz is the tensor's principal value of largest size. A coupling is the size of eQVzz/h, for the isotope's tabulated quadrupole moment Q (Stone, IAEA, INDC(NDS)-0833, 2021). A site's number counts its element's sites in the structure's order.", "Spin–orbit coupling is left out, which can move the gradients at and beside Pt. In our tests it moved some heavy elements' by next to nothing, and Bi's in Bi₂Se₃ by over half."], "caution": "Some of these results are doubtful; see the notes after them.", "values": {"sites": {"Zr": {"Vzz_1e21_V_per_m2": -2.16, "asymmetry": 0.92, "isotope": "91Zr", "quadrupole_coupling_size_MHz": 9.2, "highest_NQR_line_MHz": 2.46}, "Ni1": {"Vzz_1e21_V_per_m2": -2.5, "asymmetry": 0.27, "isotope": "61Ni", "quadrupole_coupling_size_MHz": 9.79, "highest_NQR_line_MHz": 4.95}, "Ni2": {"Vzz_1e21_V_per_m2": -2.5, "asymmetry": 0.44, "isotope": "61Ni", "quadrupole_coupling_size_MHz": 9.78, "highest_NQR_line_MHz": 5.05}, "Pt1": {"Vzz_1e21_V_per_m2": 16.9, "asymmetry": 0.53, "Vzz_axis": "along c"}, "Pt2": {"Vzz_1e21_V_per_m2": -12.8, "asymmetry": 0.12, "Vzz_axis": "along a"}, "Pt3": {"Vzz_1e21_V_per_m2": 15.0, "asymmetry": 0.62, "Vzz_axis": "along c"}}}, "structure": {"cell": {"a": 3.862, "b": 3.923, "c": 7.75}, "sites": [["Zr", "2q", 0, 0, 0.244], ["Ni", "1b", 0.5, 0, 0], ["Ni", "2t", 0.5, 0.5, 0.246], ["Pt", "1d", 0.5, 0, 0.5], ["Pt", "1e", 0, 0.5, 0], ["Pt", "1g", 0, 0.5, 0.5]], "relaxed_in": "r²SCAN", "starting_structure": "a calculated one from the Alexandria database"}, "ground_state": {"method": "r²SCAN", "program": "our DFT code", "energy_above_hull_meV_per_atom": null, "magnetic_order": "none"}, "notes_on_the_results": {"notes": ["By Löwdin's projections in our DFT code, Pt1's d orbitals hold 8.96 electrons, and dxy + dx²−y² − (dxz + dyz)/2 − dz² is +0.02, with z along the axis of Vzz; Pt2's d orbitals hold 8.96 electrons, and dxy + dx²−y² − (dxz + dyz)/2 − dz² is −0.06, with z along the axis of Vzz; Pt3's d orbitals hold 8.97 electrons, and dxy + dx²−y² − (dxz + dyz)/2 − dz² is 0.00, with z along the axis of Vzz. These counts move charge from anions to cations, so they compare only between sites with like neighbours, and to about 0.03 electron. A positive imbalance makes Vzz more positive, but uneven p orbitals, which aren't counted, often outweigh it.", "The gradient at Pt1, Pt2 and Pt3 is what is left of large parts that cancel.", "The gradient at Ni1 and Ni2 is less sure than the known error says. In our repeats of gradients over 0.3 × 10²¹ V/m² that passed our other checks, our DFT code's and VASP's sizes differed by over a quarter at 17 of 48 sites of Ni, against 4% of the sites of most other elements.", "At Zr, Ni1 and Ni2, a coarser mesh of k-points may change the gradient by up to a quarter, or by 0.04 × 10²¹ V/m² where it is small.", "We haven't compared a gradient at Pt1, Pt2 and Pt3 with measurement, so the known error doesn't cover it.", "Where the asymmetry is near 1, Vzz's sign and axis say little.", "The remaining notes are on the crystal's structure and ground state.", "We don't give the energy above the hull, which is in doubt."]}, "run_times": {"this_property": ["Our DFT code, r²SCAN single point with electric field gradients (8 atoms, 3,328 k-points): 2.6 min on 4 vCPUs (Intel Xeon).", "Our DFT code, r²SCAN single point with electric field gradients on a coarser k-mesh as a check (8 atoms, 1,568 k-points): 53 s on 4 vCPUs (Intel Xeon).", "Our DFT code, r²SCAN single point (8 atoms, 800 k-points): 40 s on 4 vCPUs (AMD EPYC).", "Together these used 17 vCPU-minutes."]}}